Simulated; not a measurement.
{"reaction": "[Ga(H₂O)₆]³⁺ + C₃H₆NO₃⁻ ⇌ [Ga(C₃H₆NO₃)(H₂O)₄]²⁺ + 2 H₂O", "what": "Binding of C₃H₆NO₃⁻, to give Ga(III) with 1 × L-serinate, at a net charge of +2", "ligand": {"name": "L-serinate", "as_a_neutral_molecule": "C₃H₇NO₃", "SMILES_without_its_movable_protons,_and_with_its_donors_numbered": "[NH2:1][C@@H](C[O-:4])C([O-:2])=[O:3]"}, "about": "An equilibrium in water at 25 °C and infinite dilution, of the sort that decides what wet etches, cleans and polishes dissolve and keep in solution. A complex here has one central atom, and is given in its lowest form found, with whatever number of bound waters that has. Ions and ligands are crossed to fill series, so many of these species would really precipitate, polymerise or react further, or form too slowly to be seen, and none of that is considered.", "series": ["Binding of C₃H₆NO₃⁻, to give M(III) with 1 × L-serinate, at a net charge of +2", "Binding of L, with a charge of −1, to give Ga(III) with 1 × L, at a net charge of +2", "Binding of C₃H₆NO₃⁻, to give Ga(III) with n × L-serinate, at a net charge of +3 − n"], "method": {"solvent": "There are two models of the water, both inside a continuum. The fuller one gives each solute 12 explicit outer waters, beyond any that are bound to its centre. The other has no outer waters. The continuum has no hydrogen bonds, and hydrates small or highly charged ions too weakly, so without outer waters a reaction that neutralises charge is often too favourable by many powers of ten.", "structures": "The learned potential OrbMol-v2, with a cheap continuum and corrections from DFT, searched the number of bound waters, the donors, the protons' places, the shape and the conformation. The lowest forms were then relaxed in B3LYP-D4 by PySCF, in C-PCM water with SMD's radii, with def2-SVP on H to F, def2-TZVP on heavier atoms (less the main groups' f functions), and diffuse functions on N, chalcogens and halogens. They were ranked by their free energy in ωB97M-V, the main method, less 8 kJ/mol for each bound water, which is our estimate of its gain from outer waters. The lowest was given outer waters, as were any close second and any likely form with one or two more bound waters, which may last only among outer ones. The lowest of those was then taken, by that method and the potential's vibrations, or by DFT's own where those were in doubt. It's used in every method. The model with no outer waters uses the form from which that cluster was begun, which needn't be its own lowest. Except under its clusters, a species is described below as it is with no outer waters.", "outer_waters": "The learned potential searched about 250 arrangements of the outer waters on that form, and B3LYP-D4 relaxed the whole of the likeliest cluster in which the solute keeps its protons and ligands. Its vibrations are from one-sided differences of DFT's forces, less the potential's estimate of their anharmonic error. A solute X has the chemical potential of X(H₂O)₁₂, less that of (H₂O)₁₂ at a twelfth of the liquid's concentration. One minimum so stands for the liquid's many arrangements. Bound waters may come off as it relaxes, which leaves more than 12 outer ones, and those further ones are subtracted at water's own chemical potential. The solute's conformation isn't searched again among the waters, so it may keep an inner hydrogen bond that they would really open. A free ligand, or an ion with only water's ligands, usually has the mean of two or three independent searches. Any CCSD(T) value with outer waters is ωB97M-V's, plus what CCSD(T) changes in the reaction without them, in which each proton is for this counted as H₃O⁺ less H₂O. There is none if a species has another form among the waters.", "free_energies": "All methods share the terms for nuclear motion: a rigid rotor with B3LYP-D4's unscaled harmonic vibrations, from differences of its forces, with Grimme's free-rotor entropy for modes under about 100 cm⁻¹. Small imaginary wavenumbers, which waters' nearly free turns often give, count as real. The terms include the spin's multiplicity and the symmetry number, which for a complex and its clusters is that of its donors on the nearest ideal polyhedron, halved if it's chiral and its ligand isn't. A linear complex has the whole molecule's, if that is larger. Other forms, conformers and orbital degeneracy aren't counted. Solutes are at 1 mol/L, and water is the pure liquid.", "energies": "Final energies are single points by PySCF, in the def2-TZVPD basis with density fitting, in SMD's continuum of water at 25 °C, with SMD18's radii for Br and I and at least 2 Å for each metal. Elements past Kr have def2's scalar-relativistic core potentials, and there is no other relativity, no spin–orbit coupling and no counterpoise correction. The second continuum is C-PCM, with 1.2 times the van der Waals radii (1.32 Å for H, and at least 2.4 Å for metals) and no surface tensions. The values in a vacuum are on the same structures. There most ions with two or more negative charges don't bind their last electrons, which only the basis holds in. CCSD(T) is a composite estimate of its basis limit in a vacuum, with ωB97M-V's solvation energy added: Hartree–Fock in quadruple zeta, MP2's correlation extrapolated from triple and quadruple zeta (both by PySCF), and Psi4's DLPNO-CCSD(T) less its local MP2 in triple zeta, with its normal cut-offs, but for a tight one on pairs and looser ones on triples. The bases are jun-cc-pV(n+d)Z for H, B to F and Al to Cl, cc-pwCVnZ for the d block, and aug-cc-pwCVnZ less its highest diffuse shell for the heavier p block, with core potentials from Cu on. The d block's outer cores and the heavier p block's d shells are correlated, and other cores are frozen. On 14 small reactions of ours, the local approximation was 0.014 eV (0.6% of their mean size) from canonical CCSD(T) on average, and at most 0.04 eV (3%), and bound every complex a little too weakly.", "water": "With outer waters, a water molecule's chemical potential is the step from (H₂O)₁₂ to (H₂O)₁₃, by the means of about 16 searches of each. Without them, it's that of one molecule in the continuum, at 55.34 mol/L.", "properties": "Charges, spins and Wiberg's bond orders are of ωB97M-V's orbitals in SMD, in intrinsic atomic orbitals that are built on the free atoms' Hartree–Fock orbitals. The frontier levels are that calculation's too, where the lowest empty one is often a diffuse state, and the dipole is about the centre of mass.", "tests": "Of 464 species that were searched again with twice the starts, 13 came out over 14 kJ/mol lower with outer waters, which is 2.5 powers of ten in a constant, and 13 as much higher. The largest fall was 25 kJ/mol. Of 925 searches of outer waters on ions that had several, 1 ended over 25 kJ/mol above their middle one, or the lower of two. Such a stray is left out, but wouldn't be noticed in a complex with a ligand, which nearly always has only one. In 189 reactions with no outer waters, ωB97M-V/def2-QZVPPD was 2.9 kJ/mol from the main method on average (4.2% of their free energies' mean size). In 189 reactions with no outer waters, ωB97M-V by Psi4 was 0.9 kJ/mol from the main method on average (1.3% of their free energies' mean size).", "runs": "The runs below include those on rival forms, whose warnings needn't apply to the forms that are used."}, "results": [{"model": "with 12 outer waters", "equation": "[Ga(H₂O)₆]³⁺ + C₃H₆NO₃⁻ ⇌ [Ga(C₃H₆NO₃)(H₂O)₄]²⁺ + 2 H₂O", "known_error": "Against 553 binding constants that were measured, or follow from measured constants, ωB97M-V's values with 12 outer waters were 2.5 powers of ten off on average (50% of their mean size), with a mean error of +1.8. The other methods' average misses were: PBE0-D3(BJ) 3.3, r²SCAN-D4 2.9, CCSD(T) 2.5 (on 131). Between like-charged cases that differ only in the ion or the ligand, the 2741 changes were off by 67% of their measured mean size, and 92% of the 1754 of a power of ten or more had the right sign. Within one oxidation state, the 2708 changes were off by 67% of their measured mean size, and 92% of the 1736 of a power of ten or more had the right sign. The check of ωB97M-V, whose marks were 2 powers of ten, 50% and 85%, was missed. For the 172 with a ligand that we class, like this one, as binding by two donors, the mean error was +2.3, with a standard deviation of 1.8. For the 51 with this case's charges, the mean error was +0.3, with a standard deviation of 2.1. For the 7 with this ion, the mean error was +3.3, with a standard deviation of 3.2. For the 3 with this ligand, the mean error was +3.3.", "scatter": "Independent searches of one solute's outer waters scatter by about 6 kJ/mol, which here is a standard deviation of about 1.3 in the value.", "log₁₀ K of binding": {"ωB97M-V": 9.7, "PBE0-D3(BJ)": 11.4, "r²SCAN-D4": 9.5, "CCSD(T)": 11.9}, "agreement": "The 4 methods agree in sign, and span 2.4, or 25% of ωB97M-V's value. They share the structures and the model of the water, whose errors aren't in that spread."}, {"model": "with no outer waters", "equation": "[Ga(H₂O)₆]³⁺ + C₃H₆NO₃⁻ ⇌ [Ga(C₃H₆NO₃)(H₂O)₄]²⁺ + 2 H₂O", "known_error": "Against 553 binding constants that were measured, or follow from measured constants, ωB97M-V's values with no outer waters were 9.3 powers of ten off on average (185% of their mean size), with a mean error of +9.3. The other methods' average misses were: PBE0-D3(BJ) 10.0, r²SCAN-D4 10.1, LC-ωPBE-D3(BJ) 10.4, CCSD(T) 9.1 (on 188). Between like-charged cases that differ only in the ion or the ligand, the 2741 changes were off by 121% of their measured mean size, and 93% of the 1754 of a power of ten or more had the right sign. Within one oxidation state, the 2708 changes were off by 120% of their measured mean size, and 93% of the 1736 of a power of ten or more had the right sign. The check of ωB97M-V, whose marks were 2 powers of ten, 50% and 85%, was missed. For the 172 with a ligand that we class, like this one, as binding by two donors, the mean error was +9.8, with a standard deviation of 4.6. For the 51 with this case's charges, the mean error was +10.5, with a standard deviation of 5.4. For the 7 with this ion, the mean error was +16.2, with a standard deviation of 8.6. For the 3 with this ligand, the mean error was +8.5.", "log₁₀ K of binding": {"ωB97M-V": 22.1, "PBE0-D3(BJ)": 23.3, "r²SCAN-D4": 22.3, "LC-ωPBE-D3(BJ)": 23.6, "CCSD(T)": 24.3}, "agreement": "The 5 methods agree in sign, and span 2.2, or 10% of ωB97M-V's value. They share the structures and the model of the water, whose errors aren't in that spread.", "in_another_continuum": {"ωB97M-V in C-PCM": 30.8}}], "free_energy's_parts_kJ_per_mol": {"ωB97M-V energy in a vacuum": -1326.9, "ωB97M-V SMD solvation": 1206.4, "B3LYP-D4 nuclear motion, with spin and symmetry": -5.8, "total with no outer waters": -126.3, "ωB97M-V change to the model with outer waters": 70.7, "total with 12 outer waters": -55.6}, "species": [{"species": "[Ga(H₂O)₆]³⁺", "spin": "singlet", "coordination_number": 6, "shape": "octahedral", "bonds_to_the_centre": [{"donor": "H₂O", "B3LYP-D4_lengths_Å": [1.991, 1.992, 1.993, 1.997, 1.997, 1.997], "ωB97M-V_bond_orders": [0.4, 0.4, 0.4, 0.41, 0.41, 0.41]}], "ωB97M-V_charges_e": {"Ga": 1.45, "H₂O, on average": 0.26}, "most_positive_proton": {"on": "O", "ωB97M-V_charge_e": 0.459, "B3LYP-D4_bond_length_Å": 0.974}, "ωB97M-V_levels_eV": {"highest filled": -13.334, "lowest empty": 0.024}, "ωB97M-V_dipole_D": 5.44, "ωB97M-V_SMD_solvation_energy_kJ_per_mol": -2002.0, "CCSD_T1_diagnostic": 0.0099, "B3LYP-D4_zero_point_energy_kJ_per_mol": 399.4, "symmetry_number": 24, "searched": {"relaxations by the learned potential": 264, "constitutions ranked by DFT": 7, "forms that DFT began to relax": 4}, "its_clusters_with_outer_waters": [{"hydrogen_bonds_given_to_the_outer_waters": 12, "hydrogen_bonds_taken_from_them": 1, "ωB97M-V_charge_on_them_e": 1.03, "B3LYP-D4_bonds_to_the_centre_Å": {"H₂O": [1.981, 1.985, 1.989, 1.994, 2.031, 2.034]}, "ωB97M-V_chemical_potential_less_that_with_no_outer_waters_kJ_per_mol": -91.6}, {"hydrogen_bonds_given_to_the_outer_waters": 12, "hydrogen_bonds_taken_from_them": 2, "ωB97M-V_charge_on_them_e": 1.04, "B3LYP-D4_bonds_to_the_centre_Å": {"H₂O": [1.981, 1.982, 1.991, 1.997, 2.013, 2.026]}, "ωB97M-V_chemical_potential_less_that_with_no_outer_waters_kJ_per_mol": -92.7}, {"hydrogen_bonds_given_to_the_outer_waters": 12, "hydrogen_bonds_taken_from_them": 1, "ωB97M-V_charge_on_them_e": 1.04, "B3LYP-D4_bonds_to_the_centre_Å": {"H₂O": [1.988, 1.988, 1.991, 1.993, 2.008, 2.031]}, "ωB97M-V_chemical_potential_less_that_with_no_outer_waters_kJ_per_mol": -103.5}]}, {"species": "C₃H₆NO₃⁻", "spin": "singlet", "the_ligands'_movable_protons_are_on": {"alcohol O": 1}, "most_positive_proton": {"on": "O", "ωB97M-V_charge_e": 0.382, "B3LYP-D4_bond_length_Å": 0.977}, "ωB97M-V_most_negative_donor's_charge_e": -0.78, "ωB97M-V_levels_eV": {"highest filled": -9.376, "lowest empty": 1.134}, "ωB97M-V_dipole_D": 9.94, "ωB97M-V_SMD_solvation_energy_kJ_per_mol": -302.2, "CCSD_T1_diagnostic": 0.0147, "B3LYP-D4_zero_point_energy_kJ_per_mol": 261.7, "symmetry_number": 1, "searched": {"relaxations by the learned potential": 352, "constitutions ranked by DFT": 6, "forms that DFT began to relax": 11}, "its_clusters_with_outer_waters": [{"hydrogen_bonds_given_to_the_outer_waters": 1, "hydrogen_bonds_taken_from_them": 7, "ωB97M-V_charge_on_them_e": -0.46, "ωB97M-V_chemical_potential_less_that_with_no_outer_waters_kJ_per_mol": -17.2}, {"hydrogen_bonds_given_to_the_outer_waters": 2, "hydrogen_bonds_taken_from_them": 6, "ωB97M-V_charge_on_them_e": -0.38, "ωB97M-V_chemical_potential_less_that_with_no_outer_waters_kJ_per_mol": -5.8}, {"hydrogen_bonds_given_to_the_outer_waters": 2, "hydrogen_bonds_taken_from_them": 7, "ωB97M-V_charge_on_them_e": -0.45, "ωB97M-V_chemical_potential_less_that_with_no_outer_waters_kJ_per_mol": -11.1}]}, {"species": "[Ga(C₃H₆NO₃)(H₂O)₄]²⁺", "spin": "singlet", "coordination_number": 6, "shape": "octahedral", "opposite_each_other": ["H₂O and H₂O", "H₂O and amine N of C₃H₆NO₃", "H₂O and carboxyl O of C₃H₆NO₃"], "bonds_to_the_centre": [{"donor": "carboxyl O of C₃H₆NO₃", "B3LYP-D4_lengths_Å": [1.94], "ωB97M-V_bond_orders": [0.48]}, {"donor": "amine N of C₃H₆NO₃", "B3LYP-D4_lengths_Å": [2.045], "ωB97M-V_bond_orders": [0.44]}, {"donor": "H₂O", "B3LYP-D4_lengths_Å": [2.018, 2.018, 2.026, 2.039], "ωB97M-V_bond_orders": [0.39, 0.4, 0.38, 0.37]}], "ωB97M-V_charges_e": {"Ga": 1.36, "C₃H₆NO₃": -0.25, "H₂O, on average": 0.22}, "the_ligands'_movable_protons_are_on": {"alcohol O": 1}, "most_positive_proton": {"on": "O", "ωB97M-V_charge_e": 0.454, "B3LYP-D4_bond_length_Å": 0.974}, "ωB97M-V_levels_eV": {"highest filled": -10.556, "lowest empty": 0.267}, "ωB97M-V_dipole_D": 22.26, "ωB97M-V_SMD_solvation_energy_kJ_per_mol": -1036.2, "CCSD_T1_diagnostic": 0.0127, "B3LYP-D4_zero_point_energy_kJ_per_mol": 542.2, "symmetry_number": 1, "searched": {"relaxations by the learned potential": 220, "constitutions ranked by DFT": 32, "forms that DFT began to relax": 9}, "other_forms": [{"form": "[Ga(C₃H₇NO₃)(OH)(H₂O)₄]²⁺", "spin": "singlet", "shape": "octahedral", "donors": {"carboxyl O of C₃H₇NO₃": 1, "H₂O": 4, "OH": 1}, "the_ligands'_movable_protons_are_on": {"amine N": 1, "alcohol O": 1}, "free_energy_above_it_with_no_outer_waters_kJ_per_mol": {"ωB97M-V": 14.0, "PBE0-D3(BJ)": 15.4, "r²SCAN-D4": 6.2, "LC-ωPBE-D3(BJ)": 20.3}}], "B3LYP-D4_harmonic_wavenumbers_cm⁻¹": "57 77 90 110 119 137 157 172 175 185 194 205 212 219 252 279 285 314 330 348 388 390 412 437 483 493 496 511 523 600 658 690 700 726 735 760 832 862 928 993 1007 1061 1123 1136 1169 1233 1265 1316 1365 1369 1432 1469 1581 1588 1598 1602 1628 1697 3053 3118 3121 3124 3463 3526 3711 3717 3721 3766 3782 3791 3792 3792", "B3LYP-D4_atoms_Å": "Ga 0.000 0.000 0.000; N -1.878 -0.806 -0.076; C -2.871 0.287 -0.268; C -3.650 0.598 1.007; O -2.777 1.169 1.986; C -2.167 1.555 -0.798; O -0.873 1.576 -0.717; O -2.841 2.480 -1.243; H -1.913 -1.451 -0.872; H -2.101 -1.369 0.752; H -3.606 -0.017 -1.025; H -4.103 -0.331 1.389; H -4.453 1.308 0.759; O -0.205 0.635 1.905; O 1.796 0.920 0.018; O 0.818 -1.748 0.616; O 0.442 -0.628 -1.888; H -3.257 1.296 2.819; H -1.165 0.844 2.108; H 0.112 0.027 2.593; H 2.179 1.116 0.891; H 2.507 0.532 -0.523; H 1.787 -1.748 0.720; H 0.454 -2.127 1.436; H 1.211 -1.214 -2.006; H 0.527 0.081 -2.550", "forms_compared_with_outer_waters": {"about": "Each is from its own search, and as DFT left it. Their free energies are by ωB97M-V and the learned potential's vibrations, and are unsure by about 10 kJ/mol. ", "forms": [{"form": "[Ga(C₃H₆NO₃)(H₂O)₄]²⁺", "spin": "singlet", "shape": "octahedral", "donors": {"amine N of C₃H₆NO₃": 1, "carboxyl O of C₃H₆NO₃": 1, "H₂O": 4}, "the_ligands'_movable_protons_are_on": {"alcohol O": 1}, "free_energy_kJ_per_mol": 0}, {"form": "[Ga(C₃H₇NO₃)(OH)(H₂O)₄]²⁺", "spin": "singlet", "shape": "octahedral", "donors": {"carboxyl O of C₃H₇NO₃": 1, "H₂O": 4, "OH": 1}, "the_ligands'_movable_protons_are_on": {"amine N": 1, "alcohol O": 1}, "free_energy_kJ_per_mol": 13}]}, "its_clusters_with_outer_waters": [{"hydrogen_bonds_given_to_the_outer_waters": 10, "hydrogen_bonds_taken_from_them": 3, "ωB97M-V_charge_on_them_e": 0.65, "B3LYP-D4_bonds_to_the_centre_Å": {"carboxyl O of C₃H₆NO₃": [1.974], "amine N of C₃H₆NO₃": [2.065], "H₂O": [1.985, 1.988, 2.02, 2.07]}, "ωB97M-V_chemical_potential_less_that_with_no_outer_waters_kJ_per_mol": -54.6}], "the_first_cluster's_B3LYP-D4_atoms_Å": "Ga 0.000 0.000 0.000; N -1.832 -0.951 -0.069; C -2.924 0.032 -0.271; C -3.764 0.242 0.987; O -2.990 0.895 1.989; C -2.350 1.378 -0.752; O -1.070 1.534 -0.630; O -3.106 2.241 -1.196; H -1.820 -1.611 -0.861; H -1.977 -1.517 0.773; H -3.601 -0.330 -1.057; H -4.118 -0.739 1.346; H -4.641 0.854 0.723; O -0.389 0.563 1.954; O 1.639 1.119 0.014; O 0.979 -1.607 0.642; O 0.436 -0.538 -1.897; H -3.468 0.865 2.857; H -1.371 0.720 2.075; H -0.133 -0.101 2.651; H 1.762 1.675 0.833; H 2.515 0.689 -0.200; H 1.674 -1.353 1.318; H 0.374 -2.252 1.110; H 1.282 -1.066 -1.994; H 0.509 0.224 -2.555; O -1.589 -2.326 -2.722; H -1.241 -3.230 -2.761; H -0.797 -1.757 -2.622; O 3.548 -3.785 -0.306; H 3.192 -3.182 -1.001; H 2.768 -4.093 0.180; O 0.191 3.555 -1.989; H 0.980 3.824 -1.494; H -0.282 2.928 -1.393; O -0.771 -3.001 2.062; H -0.647 -3.946 2.234; H -0.484 -2.539 2.882; O 4.833 -1.878 1.130; H 4.447 -2.663 0.657; H 5.730 -2.123 1.402; O -4.324 0.806 4.337; H -4.123 1.559 4.916; H -4.103 0.024 4.867; O 0.629 1.419 -3.640; H 1.507 1.437 -4.052; H 0.562 2.262 -3.123; O 2.745 -0.868 2.497; H 3.595 -1.237 2.149; H 2.825 0.096 2.414; O 0.366 -1.230 3.828; H 1.324 -1.222 3.608; H 0.294 -0.986 4.763; O 2.737 -1.844 -2.129; H 3.306 -1.138 -1.731; H 3.041 -1.954 -3.043; O 3.991 0.026 -0.632; H 4.433 -0.563 0.030; H 4.670 0.640 -0.952; O 1.578 2.546 2.253; H 0.795 1.997 2.463; H 2.222 2.353 2.953"}], "run_times": ["a search by a learned potential (OrbMol-v2, with a cheap continuum), with single points by B3LYP-D4 in C-PCM water in PySCF, 3 runs (3 to 22 atoms): 18 to 231 s each on 8 vCPUs (AMD EPYC).", "relaxation of the likeliest forms by B3LYP-D4 in C-PCM water, in PySCF, 2 runs (19 to 29 atoms): 287 to 911 s each on 8 vCPUs (AMD EPYC).", "a search by a learned potential (OrbMol-v2, with a cheap continuum), with single points and forces by B3LYP-D4 in C-PCM water in PySCF, 2 runs (13 to 22 atoms): 124 to 180 s each on 8 vCPUs (AMD EPYC, Intel Xeon).", "relaxation of the likeliest forms by B3LYP-D4 in C-PCM water, in PySCF, 3 runs (3 to 13 atoms): 17 to 262 s each on 4 vCPUs (AMD EPYC).", "vibrations by B3LYP-D4 in C-PCM water, in PySCF, 2 runs (3 to 13 atoms): 5 to 291 s each on 4 vCPUs (AMD EPYC).", "def2-TZVPD single points in PySCF, in four functionals in SMD water, and in ωB97M-V also in C-PCM and a vacuum, 11 runs (3 to 26 atoms): 11 to 1,255 s each on 4 vCPUs (AMD EPYC, Intel Xeon).", "vibrations by B3LYP-D4 in C-PCM water, in PySCF, 3 runs (19 to 29 atoms): 291 to 1,557 s each on 16 vCPUs (AMD EPYC, Intel Xeon).", "a search of outer waters by a learned potential (OrbMol-v2, with a cheap continuum), 8 runs (49 to 65 atoms): 512 to 2,180 s each on 32 vCPUs (AMD EPYC, Intel Xeon).", "relaxation with outer waters by B3LYP-D4 in C-PCM water, in PySCF, 7 runs (49 to 62 atoms): 456 to 1,029 s each on 16 vCPUs (AMD EPYC, Intel Xeon).", "vibrations with outer waters by B3LYP-D4 in C-PCM water, in PySCF, 15 runs (49 to 62 atoms): 897 to 2,647 s each on 32 vCPUs (AMD EPYC, Intel Xeon).", "def2-TZVPD single points in PySCF, in three functionals in SMD water, 6 runs (49 to 55 atoms): 690 to 1,044 s each on 16 vCPUs (AMD EPYC).", "a search by a learned potential (OrbMol-v2, with a cheap continuum), with single points and forces by B3LYP-D4 in C-PCM water in PySCF (29 atoms): 730 s on 16 vCPUs (AMD EPYC).", "def2-TZVPD single points in PySCF, in four functionals in SMD water, and in ωB97M-V also in C-PCM and a vacuum (29 atoms): 806 s on 8 vCPUs (AMD EPYC).", "def2-TZVPD single points in PySCF, in three functionals in SMD water, 2 runs (62 to 65 atoms): 1,189 to 1,262 s each on 32 vCPUs (AMD EPYC).", "relaxation with outer waters by B3LYP-D4 in C-PCM water, in PySCF (65 atoms): 1,163 s on 32 vCPUs (AMD EPYC)."]}